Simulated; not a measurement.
{"formula": "Na2MnGe2Se6", "space_group": "I4/mcm", "property": "relaxed structure and ground state", "method": {"name": "rev-vdW-DF2", "program": "VASP 6.6.1", "in_general": "The crystal is relaxed with density functional theory in VASP, a plane-wave PAW code, using rev-vdW-DF2, a nonlocal van der Waals functional, with spin. DFT starts from a learned potential's guess (PET-MAD or PET-OMat) where that lies near the starting structure, and from the starting structure too where the guess goes far. A few collinear magnetic orders are tried wherever a moment survives, and the relaxation keeps the starting symmetry unless such an order lowers it. All this is at 0 K, for perfectly ordered crystals, without zero-point energy, spin–orbit coupling or a Hubbard U. VASP gives the energies, forces and stresses, and our own optimiser moves the atoms and the cell, with the stress corrected for the finite cutoff.", "caveats": ["This functional's exchange is a GGA's, which makes a magnetic insulator's gap far too narrow, or closes it. In our test rev-vdW-DF2 gave NiCl₂ 1.0 eV, where HSE06 gave 4.2."]}, "notes": ["This functional's exchange is a GGA's, which makes a magnetic insulator's gap far too narrow, or closes it. In our test rev-vdW-DF2 gave NiCl₂ 1.0 eV, where HSE06 gave 4.2."], "structure": {"cell": {"a": 7.766, "c": 18.953}, "sites": [["Na", "8f", 0, 0, 0.1118], ["Mn", "4b", 0, 0.5, 0.25], ["Ge", "8g", 0, 0.5, 0.0854], ["Se", "8h", 0.1668, 0.6668, 0], ["Se", "16l", 0.1728, 0.6728, 0.3393]], "relaxed_in": "rev-vdW-DF2", "starting_structure": "a measured one from the Crystallography Open Database", "before_relaxation": {"space_group": "I4/mcm", "cell": {"a": 7.772, "c": 19.077}, "sites": [["Na", "8f", 0, 0, 0.113], ["Mn", "4b", 0, 0.5, 0.25], ["Ge", "8g", 0, 0.5, 0.0842], ["Se", "8h", 0.1624, 0.6624, 0], ["Se", "16l", 0.1705, 0.6705, 0.3423]]}}, "values": {"volume_Å3_per_atom": 25.98, "density_g_per_cm3": 4.18, "formation_energy_eV_per_atom": -0.547, "band_gap_eV": 0.94, "least_direct_gap_eV": 0.98, "magnetic_order": "antiferromagnetic", "net_spin_moment_μB_per_formula_unit": 0.0, "largest_atomic_spin_moment_μB": 4.09}, "measured": ["Measured at 153 K: a = 7.772 Å and c = 19.077 Å (Zhou et al., Journal of Materials Chemistry C, 2016; COD 7235124). The relaxed volume is 0.8% smaller. In the measured cell, the relaxed fractional coordinates put every atom within 0.07 Å of its measured place."], "notes_on_the_results": {"notes": ["Relaxed Na₂MnGe₂Se₆: space group I4/mcm, 22 atoms in the primitive cell, 25.98 Å³ per atom, 4.18 g/cm³", "Neighbours: Na has 8 Se (4 at 3.02 and 4 at 3.59 Å). Mn has 4 Se at 2.54 Å [MnSe₄ tetrahedron, angles 97 to 116°]. Ge has 4 Se (2 at 2.38 and 2 at 2.44 Å) [GeSe₄ tetrahedron, angles 97 to 113°]. Se1 has 2 Ge at 2.44 Å (83° apart) and 4 Na at 3.59 Å. Se2 has 1 Ge at 2.38 Å, 1 Mn at 2.54 Å (Ge–Se–Mn 79°) and 2 Na at 3.02 Å. The shortest Mn–Ge distance is 3.12 Å, Ge–Ge 3.24 Å and Na–Ge 3.92 Å.", "DFT ends in this structure both from the starting structure and from a learned potential's guess.", "Formation energy: −0.547 eV per atom, from bcc Na (space group Im-3m), antiferromagnetic γ-Mn (space group I4/mmm, not its usual form), Ge (space group Fd-3m) and trigonal Se (space group P3_121).", "Magnetism: antiferromagnetic, with no net moment. Spins are opposed in all of the Mn–Mn pairs at 5.49 Å and in none at 7.77 Å. The spins form alternating (100) layers, 3.9 Å apart. The moments within atomic spheres, whose radii are about 0.4 of each atom's shortest bond and so grow with it, are Mn ±4.09 μB.", "This is the lowest state found from seven collinear starts. On the structure relaxed from parallel spins, rougher runs with fewer k-points give the states these energies in meV per Mn, by the share of Mn–Mn pairs that are opposed: this order (all at 5.49 Å and none at 9.48 Å), −17.6; half at 5.49 Å and half at 9.48 Å, −14.9; none at 5.49 Å and all at 9.48 Å, −13.3; half at 5.49 Å and all at 9.48 Å, −10.4; parallel, 0. With the full k-points, and relaxed only where that promised a gain, this state lies 20 meV per Mn below parallel spins. Relaxing this order promised next to no gain, so its structure is the one to which the parallel start relaxed. The list leaves out further states, from −9.8 up.", "Band gap (rev-vdW-DF2): 0.94 eV, indirect. The least direct gap is 0.98 eV. That is in the zone of the magnetic cell, which is twice as large as the crystal's primitive cell and folds its bands."]}, "run_times": {"this_calculation": ["VASP, rev-vdW-DF2 single point, 14 runs (spin-polarised): from 65 s (22 atoms, 9 k-points, light settings) to 13 min (44 atoms, 16 k-points, light settings) on 32 vCPUs, summing to 75 min.", "The learned potential PET-OMat, finite-difference Hessian to precondition DFT's relaxation, 2 runs (22 atoms): 8 to 10 s each on 4 vCPUs (AMD EPYC).", "VASP, rev-vdW-DF2 relaxation, 2 runs (22 atoms, spin-polarised): 4.2 min (9 k-points, 4 steps) and 9.7 min (16 k-points, 5 steps) on 32 vCPUs (AMD EPYC).", "VASP, rev-vdW-DF2 single point with band energies (44 atoms, 16 k-points, bands at 46 k-points, spin-polarised): 62 min on 32 vCPUs (Intel Xeon).", "Together these used 80 vCPU-hours."]}}